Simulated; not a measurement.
{"material": "amorphous HfAl₂O₅", "defect": "Co in place of Al", "method": "These results are calculated by density functional theory, in the hybrid HSE06 unless a key names another functional. The film is modelled by 6 periodic cells, with no surface, which were chosen from 8 for a low energy and a wide gap. First the learned potential PET-MAD-S 1.6 quenched them from the melt at about 70 K/ps, with springs to keep hot anions from pairing. r²SCAN then aged each by keeping whichever of over 100 local disturbances lowered it, and r²SCAN+rVV10 relaxed it to zero stress. Plain r²SCAN then relaxed its atoms once more. Each site is a random Al atom of a cell. The film only relaxes about the defect, and isn't melted or annealed with it, so an impurity that was there during growth may be bonded otherwise. Our plane-wave PAW DFT code relaxed each charge at fixed volume and spin, first in r²SCAN (500 eV) from distorted starts and from the neighbouring charges' structures, and then in HSE06 (450 eV) from the best of those, at the k-point (¼, ¼, ¼), with Γ too for the band edges. Spin–orbit coupling and zero-point motion are left out. Charged cells have Kumagai and Oba's correction, and vertical levels that of Gake et al., both in our own code, with the film's dielectric constants from perturbation theory in r²SCAN, at Γ in one to three of its cells.", "known_error": "In our tests, mostly on vacancies, H and main-group guests in oxides and nitrides, a site's thermodynamic level in HSE06 moved by 0.05 eV in VASP at the same structures (root mean square), by 0.2 in a cell four times as large, and by 0.2 with 60% more starts, which moved a mean of six sites by 0.1. Most hardly moved, and a few by 1 eV or more. Those starts moved HSE06's vertical levels by 0.4 eV, and formation energies in both HSE06 and r²SCAN by 0.2, apart from two sites in Si₃N₄. Where we compared them, HSE06's gaps of such cells lay from about 1.5 eV under measured ones (SiO₂ and AlN) to about 1 over (Nb₂O₅), so whether a level near an edge is in a real film's gap isn't settled.", "check_against_measurements": "In HSE06, eleven vertical levels in amorphous oxides were 0.9 eV from measured absorption, photoemission and detrapping energies (root mean square), which misses our bar of 0.6, though an absorption also has the attraction that these leave out. The error in a change was 1.2 eV, against 2.1 for predicting none. HSE06's thermodynamic levels in two silicate glasses failed against redox potentials in melts: under 80% of pairs were in order, and changes were worse than predicting none. A melt compensates each charge and these cells don't, and the errors follow the defect's charge, by about 1 eV for each unit.", "definitions": "A level is the Fermi level at which two relaxed charges are equal in energy, whatever barrier lies between them. A vertical level keeps the atoms of its first charge, and has no attraction between electron and hole. Each method's edges are its own highest filled and lowest empty levels of the same cell with nothing added. They can be tail states, and they and the film's own traps can lie on the miscoordinated atoms that a fast quench leaves. U is the level at which a charge gains an electron less that at which it loses one. It is given only at sites where every carrier is on or beside the defect, and the spin on the Co changes in both steps with no bond between anions made or broken, so its mean needn't be the difference of the mean levels. A carrier counts as spread if under about half of it lies in a sphere of 15 atoms' volume. So small a cell can't hold a shallow, hydrogen-like state. A state with no unpaired electron is spin-restricted. Each method has its own state of each charge, which is the lowest that it found, except that one with a spread carrier has to be 0.7 eV lower to count, and one with a carrier trapped elsewhere 0.5 eV. Charges that weren't tried can be lower, as the film itself can trap further carriers. A bond is any contact within 0.45 Å of the covalent radii's sum that no third atom bridges at over 80°. Formation energies have the Fermi level at the method's own valence edge, and exchange atoms with fcc Co and fcc Al. They leave out what the glass itself gained, where undoing the defect shows a gain. If the Co held all the change, its formal valence would be the charge plus 3.", "charges_tried": ["+1", "0", "−1", "−2"], "sites": 6, "levels": [{"charges": "+1/0", "above_valence_edge_in_hse06_ev": {"mean": 0.59, "standard_deviation": 0.34, "sites": 6}, "below_conduction_edge_in_hse06_ev": {"mean": 5.14, "standard_deviation": 0.18, "sites": 6}, "above_valence_edge_by_site_in_hse06_ev": [1.06, 0.92, 0.49, 0.13, 0.53, 0.42], "above_valence_edge_in_r2scan_ev": {"mean": 0.39, "standard_deviation": 0.26, "sites": 6}, "notes_on_hse06": ["At 2 of the 6 sites the spin changes on the atoms beside the Co, and hardly on the Co itself."]}, {"charges": "0/−1", "above_valence_edge_in_hse06_ev": {"mean": 2.38, "standard_deviation": 0.14, "sites": 6}, "below_conduction_edge_in_hse06_ev": {"mean": 3.35, "standard_deviation": 0.19, "sites": 6}, "above_valence_edge_by_site_in_hse06_ev": [2.41, 2.41, 2.28, 2.43, 2.6, 2.18], "above_valence_edge_in_r2scan_ev": {"mean": 1.99, "standard_deviation": 0.2, "sites": 6}}, {"charges": "−1/−2", "above_valence_edge_in_hse06_ev": {"mean": 5.34, "standard_deviation": 0.34, "sites": 6}, "below_conduction_edge_in_hse06_ev": {"mean": 0.39, "standard_deviation": 0.45, "sites": 6}, "above_valence_edge_by_site_in_hse06_ev": [5.34, 4.69, 5.58, 5.5, 5.59, 5.33], "above_valence_edge_in_r2scan_ev": {"mean": 4.15, "standard_deviation": 0.36, "sites": 6}}], "vertical_levels": [{"from_charge": "+1", "to_charge": "0", "above_valence_edge_in_hse06_ev": {"mean": 1.86, "standard_deviation": 0.49, "sites": 6}, "below_conduction_edge_in_hse06_ev": {"mean": 3.87, "standard_deviation": 0.34, "sites": 6}, "above_valence_edge_by_site_in_hse06_ev": [2.7, 1.96, 1.84, 1.2, 1.82, 1.64]}, {"from_charge": "0", "to_charge": "+1", "above_valence_edge_in_hse06_ev": {"mean": -0.04, "sites": 1}, "below_conduction_edge_in_hse06_ev": {"mean": 5.92, "sites": 1}, "above_valence_edge_by_site_in_hse06_ev": [null, -0.04, null, null, null, null], "notes_on_hse06": ["At 5 of the 6 sites there is no value, as a carrier lay away from the defect, the orbital nearest the gap wasn't the defect's, the changed state wasn't found on it, or a calculation failed. The mean leaves such sites out.", "At 1 of the 6 sites it lies within the valence band."]}, {"from_charge": "0", "to_charge": "−1", "above_valence_edge_in_hse06_ev": {"mean": 3.97, "standard_deviation": 0.59, "sites": 6}, "below_conduction_edge_in_hse06_ev": {"mean": 1.76, "standard_deviation": 0.44, "sites": 6}, "above_valence_edge_by_site_in_hse06_ev": [4.82, 4.63, 3.56, 3.67, 3.71, 3.45]}, {"from_charge": "−1", "to_charge": "0", "above_valence_edge_in_hse06_ev": {"mean": 1.11, "standard_deviation": 0.22, "sites": 6}, "below_conduction_edge_in_hse06_ev": {"mean": 4.63, "standard_deviation": 0.28, "sites": 6}, "above_valence_edge_by_site_in_hse06_ev": [1.2, 0.9, 0.94, 1.18, 1.47, 0.95]}, {"from_charge": "−1", "to_charge": "−2", "above_valence_edge_in_hse06_ev": {"mean": 6.27, "standard_deviation": 0.58, "sites": 2}, "below_conduction_edge_in_hse06_ev": {"mean": -0.33, "standard_deviation": 0.51, "sites": 2}, "above_valence_edge_by_site_in_hse06_ev": [6.67, 5.86, null, null, null, null], "notes_on_hse06": ["At 1 of the 6 sites it lies within the conduction band.", "At 4 of the 6 sites there is no value, as a carrier lay away from the defect, the orbital nearest the gap wasn't the defect's, the changed state wasn't found on it, or a calculation failed. The mean leaves such sites out."]}, {"from_charge": "−2", "to_charge": "−1", "above_valence_edge_in_hse06_ev": {"mean": 3.61, "standard_deviation": 0.26, "sites": 6}, "below_conduction_edge_in_hse06_ev": {"mean": 2.12, "standard_deviation": 0.3, "sites": 6}, "above_valence_edge_by_site_in_hse06_ev": [3.52, 3.42, 3.83, 3.6, 3.99, 3.27]}], "u_by_charge_in_hse06_ev": {"0": {"mean": 1.83, "standard_deviation": 0.33, "sites": 4}, "−1": {"mean": 2.96, "standard_deviation": 0.35, "sites": 6}}, "states_in_hse06": [{"charge": "+1", "sites_by_where_its_carriers_lie": {"on or beside the defect": 6}, "sites_where_it_is_the_lowest_of_the_charges_tried_somewhere_in_the_gap": 6, "sites_by_unpaired_electrons": {"1": 2, "3": 2, "5": 2}, "sites_by_element_with_most_spin": {"Co": 5, "O": 1}, "spin_on_the_added_Co_where_the_state_has_unpaired_electrons": {"mean": 2.09, "standard_deviation": 1.29, "sites": 6}, "bonds_of_the_added_Co": {"O": {"mean_number": 5.0, "mean_length_angstrom": 1.85}}, "formation_energy_in_r2scan_ev": {"mean": 5.03, "standard_deviation": 0.56, "sites": 6}}, {"charge": "0", "sites_by_where_its_carriers_lie": {"on or beside the defect": 6}, "sites_where_it_is_the_lowest_of_the_charges_tried_somewhere_in_the_gap": 6, "sites_by_unpaired_electrons": {"4": 4, "0": 2}, "sites_by_element_with_most_spin": {"Co": 4}, "spin_on_the_added_Co_where_the_state_has_unpaired_electrons": {"mean": 3.18, "standard_deviation": 0.03, "sites": 4}, "bonds_of_the_added_Co": {"O": {"mean_number": 5.0, "mean_length_angstrom": 1.91}}, "formation_energy_in_r2scan_ev": {"mean": 5.42, "standard_deviation": 0.37, "sites": 6}}, {"charge": "−1", "sites_by_where_its_carriers_lie": {"on or beside the defect": 6}, "sites_where_it_is_the_lowest_of_the_charges_tried_somewhere_in_the_gap": 6, "sites_by_unpaired_electrons": {"3": 6}, "sites_by_element_with_most_spin": {"Co": 6}, "spin_on_the_added_Co_where_the_state_has_unpaired_electrons": {"mean": 2.71, "standard_deviation": 0.02, "sites": 6}, "bonds_of_the_added_Co": {"O": {"mean_number": 4.7, "mean_length_angstrom": 2.01}}, "formation_energy_in_r2scan_ev": {"mean": 7.41, "standard_deviation": 0.3, "sites": 6}}, {"charge": "−2", "sites_by_where_its_carriers_lie": {"on or beside the defect": 6}, "sites_where_it_is_the_lowest_of_the_charges_tried_somewhere_in_the_gap": 6, "sites_by_unpaired_electrons": {"2": 6}, "sites_by_element_with_most_spin": {"Co": 6}, "spin_on_the_added_Co_where_the_state_has_unpaired_electrons": {"mean": 2.14, "standard_deviation": 0.17, "sites": 6}, "bonds_of_the_added_Co": {"O": {"mean_number": 4.5, "mean_length_angstrom": 2.08}, "Al": {"mean_number": 0.2, "mean_length_angstrom": 2.43}}, "formation_energy_in_r2scan_ev": {"mean": 11.56, "standard_deviation": 0.65, "sites": 6}}], "film": {"cells": 6, "atoms_in_a_cell": {"Al": 28, "Hf": 14, "O": 70}, "atoms_of_all_its_cells_by_number_of_bonds_in_r2scan": {"Al": {"4": 67, "5": 84, "6": 17}, "Hf": {"5": 4, "6": 35, "7": 39, "8": 6}, "O": {"2": 12, "3": 315, "4": 93}}, "density_in_r2scan_rvv10_g_per_cm3": 5.79, "static_dielectric_constant_in_r2scan": 13.41, "electronic_dielectric_constant_in_r2scan": 3.41, "gap_in_hse06_ev": 5.73, "gap_in_r2scan_ev": 4.59, "cells_found_to_trap_one_hole_stably_with_nothing_added_in_hse06": "6 of 6", "level_of_that_hole_above_valence_edge_in_hse06_ev": {"mean": 0.83, "standard_deviation": 0.22, "sites": 6}, "cells_found_to_trap_one_electron_stably_with_nothing_added_in_hse06": "6 of 6", "level_of_that_electron_above_valence_edge_in_hse06_ev": {"mean": 5.22, "standard_deviation": 0.3, "sites": 6}}, "run_times": ["a batch of r²SCAN relaxations in our DFT code, 98 runs (112 atoms): 14 to 1,801 s each on 16 vCPUs (AMD EPYC, Intel Xeon).", "a batch of r²SCAN single points in our DFT code, 6 runs (112 atoms): 10 to 14 s each on 16 vCPUs (AMD EPYC).", "a batch of HSE06 relaxations in our DFT code, 37 runs (112 atoms): 65 to 2,334 s each on 16 vCPUs (AMD EPYC).", "a batch of HSE06 single points in our DFT code, 12 runs (112 atoms): 27 to 1,827 s each on 16 vCPUs (AMD EPYC)."]}